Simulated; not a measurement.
{"formula": "TlGe2Se4", "space_group": "Cm", "property": "relaxed structure and formation energy", "method": {"name": "r²SCAN+rVV10", "program": "our DFT code"}, "notes": ["A learned potential took the relaxation's first steps, and DFT finished it. No distortion of lower symmetry was looked for, except any that an order of spins or orbitals brings, so the crystal may be unstable against one.", "The values with spin–orbit coupling rest on a further run, with no atom moved. All the others leave it out. In our tests on six compounds, our DFT code and VASP differed by 0.01 eV per atom on average in the coupling's effect on the formation energy.", "The hull is built from a list of measured and predicted phases of these elements, in the same method. Most of those were relaxed by a learned potential and then loosely by DFT, which in a few left the potential's cell as it was.", "Without spin–orbit coupling, which lowers free atoms of Tl, Pb, Bi and Po, the cohesive energy is too high.", "A label such as Ge1 counts that element's sites, in the structure's order.", "The formation energy is relative to hcp Tl, diamond Ge and trigonal Se.", "Our list of phases has no other structure of this formula, so none was compared.", "The gap in r²SCAN+rVV10 is typically 20 to 30% too narrow, by our tests."], "structure": {"cell": {"a": 6.355, "b": 18.027, "c": 6.99, "beta": 96.86}, "sites": [["Tl", "4b", 0, 0.1533, 0], ["Ge", "2a", 0.4216, 0, 0.5516], ["Ge", "2a", 0.4909, 0, 0.0624], ["Ge", "4b", 0.492, 0.1913, 0.3908], ["Se", "2a", 0.1957, 0, 0.2638], ["Se", "2a", 0.1982, 0, 0.7934], ["Se", "4b", 0.0031, 0.332, 0.0676], ["Se", "4b", 0.1471, 0.1938, 0.5018], ["Se", "4b", 0.1763, 0.4024, 0.5827]], "relaxed_in": "r²SCAN+rVV10", "before_relaxation": {"source": "a guess, made by putting other elements into another crystal's structure, and relaxing or resizing it with learned potentials", "space_group": "Cm", "cell": {"a": 6.437, "b": 18.26, "c": 7.1, "beta": 95.69}, "sites": [["Tl", "4b", 0, 0.1563, 0], ["Ge", "2a", 0.4189, 0, 0.5569], ["Ge", "2a", 0.4822, 0, 0.0683], ["Ge", "4b", 0.4871, 0.1903, 0.3906], ["Se", "2a", 0.196, 0, 0.276], ["Se", "2a", 0.1995, 0, 0.8026], ["Se", "4b", 0.0005, 0.3339, 0.0727], ["Se", "4b", 0.1416, 0.1958, 0.4975], ["Se", "4b", 0.1638, 0.4017, 0.585]]}}, "values": {"formation_energy_eV_per_atom": -0.355, "energy_above_hull_meV_per_atom": 3, "cohesive_energy_eV_per_atom": 3.4, "band_gap_eV": 1.38, "gap_is_direct": true, "least_direct_gap_eV": 1.38, "density_g_per_cm3": 5.56, "volume_Å3_per_atom": 28.4, "magnetic_order": "none", "formation_energy_with_spin_orbit_eV_per_atom": -0.333, "band_gap_with_spin_orbit_eV": 1.33, "least_direct_gap_with_spin_orbit_eV": 1.36, "dimensions_of_bonding": 3, "is_polar": true, "nearest_neighbours_Å": {"Ge–Se": 2.31, "Tl–Se": 3.19}, "neighbours": {"Tl": "8 Se at 3.19 to 3.78 Å", "Ge1 and Ge3": "4 Se at 2.31 to 2.41 Å [GeSe₄ tetrahedron, angles 95 to 117°]", "Ge2": "4 Se (2 at 2.48 and 2 at 3.03 Å, the nearest two 83° apart) [GeSe₄, with angles of 83, 91 and 177°]", "Se1, Se2 and Se4": "2 Ge at 2.33 to 2.48 Å (93 to 106° apart) and 2 Tl at 3.43 to 3.78 Å", "Se3": "2 Ge at 2.31 and 3.03 Å and 3 Tl (1 at 3.19, 1 at 3.25 and 1 at 3.26 Å)", "Se5": "2 Ge at 2.38 Å (101° apart) and 1 Tl at 3.51 Å"}, "shortest_distances_of_other_pairs_Å": {"Ge–Ge": 3.5, "Tl–Ge": 3.92}, "lowest_mixture_of_other_formulas": [{"formula": "Tl2Ge2Se5", "space_group": "C2/c", "share_of_atoms": 0.643, "formation_energy_eV_per_atom": -0.403, "structure_is_from": "the Materials Project"}, {"formula": "GeSe2", "space_group": "I-42d", "share_of_atoms": 0.214, "formation_energy_eV_per_atom": -0.301, "structure_is_from": "the Materials Project"}, {"formula": "GeSe", "space_group": "R-3m", "share_of_atoms": 0.143, "formation_energy_eV_per_atom": -0.242, "structure_is_from": "Alexandria"}], "energy_above_that_mixture_meV_per_atom": 3}, "notes_on_the_results": {"notes": ["Through its 8 Se, Tl shares a face with 1 Ge, edges with 3 Tl and 2 Ge, and corners with 4 Tl and 9 Ge. Through its 4 Se, Ge1 shares corners with 6 Tl and 4 Ge (Ge–Se–Ge 93 to 101°). Through its 4 Se, Ge2 shares faces with 2 Tl, and corners with 4 Tl and 4 Ge (Ge–Se–Ge 93 to 101°). Through its 4 Se, Ge3 shares edges with 2 Tl, and corners with 4 Tl and 4 Ge (Ge–Se–Ge 101 to 106°).", "The GeSe in the mixture lies 29 meV per atom below a measured form, which is in space group Pnma (COD 1528768).", "The relaxed crystal is itself among the listed phases, one built by analogy with a form of KSn₂Se₄.", "No moments survive from a start with parallel spins.", "The band gap is direct, at the zone-boundary point k = (0.5, 0.5, 0). Here k is in the reciprocal axes of the conventional cell."], "on_the_method": {"known_error": "On compounds with a large volume per atom in our tests, it missed measured formation enthalpies by 0.06 eV per atom and volumes by 1.7% on average. Its competing phases and elements may have used any of our builds. Put on one zero, their energies agreed within 0.13 meV per atom in nine of ten, but about one magnetic run in fifty ended in another state."}}, "run_times": {"relaxation_and_ground_state": ["The learned potential PET-MAD, first guess at the structure, which DFT may not use (14 atoms): 17 s on 4 vCPUs (Intel Xeon).", "Our DFT code, r²SCAN+rVV10 single point, 2 runs (14 atoms): 13 s (20 k-points) and 46 s (24 k-points, spin-polarised) on 4 vCPUs (Intel Xeon).", "Our DFT code, r²SCAN+rVV10 relaxation, 2 runs (14 atoms): 25 s (108 k-points, 2 steps) and 28 s (24 k-points, 9 steps) on 16 vCPUs (Intel Xeon).", "Our DFT code, r²SCAN+rVV10 single point with band energies, 2 runs (14 atoms, 24 k-points): 22 s (bands at 34 k-points) and 25 s (bands at 68 k-points) on 16 vCPUs (Intel Xeon).", "Our DFT code, r²SCAN+rVV10 single point with band energies, 2 runs (14 atoms, 24 k-points): 34 s (bands at 10 k-points) and 39 s (bands at 17 k-points) on 4 vCPUs (Intel Xeon).", "Our DFT code, r²SCAN+rVV10+SOC single point with band energies (14 atoms, 20 k-points, bands at 13 k-points): 37 s on 16 vCPUs (Intel Xeon).", "Together these used 46 vCPU-minutes."]}}